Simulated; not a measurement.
{"formula": "RbNiRhCl6", "space_group": "P312", "property": "Bader charges", "method": {"name": "r²SCAN+U+rVV10 (U = 2.4 eV on Ni), with Bader's analysis of the density", "program": "our DFT code", "known_error": "In our tests on over 100 crystals, our DFT code's and VASP's mean charges of an element differed by 0.01 e in the median, and by about 0.3 e at most, in perchlorates, where our DFT code's match a calculation with all the electrons."}, "notes": ["A Bader charge is not an oxidation state: in a salt it's usually smaller, and in an alloy it also counts how the atoms share the space.", "Our own script averages the atoms' charges, and gives any maximum of the density on a bond between two like atoms of a non-metal or metalloid to those atoms.", "The remaining notes are on the crystal's structure and ground state.", "In our tests on five chlorides and bromides, the gap in r²SCAN with a U was up to 1.5 eV too narrow.", "r²SCAN+U+rVV10 can choose the wrong magnetic order, or give one to a crystal that really has none."], "caution": "The crystal's structure or ground state is in some doubt; see the notes after the results.", "structure": {"cell": {"a": 6.118, "c": 7.387}, "sites": [["Rb", "1a", 0, 0, 0], ["Ni", "1d", "1/3", "2/3", 0.5], ["Rh", "1f", "2/3", "1/3", 0.5], ["Cl", "6l", 0.3639, 0.0073, 0.3192]], "relaxed_in": "r²SCAN+U+rVV10 (U = 2.4 eV on Ni)", "starting_structure": "a calculated one from the Alexandria database"}, "values": {"mean_charges_e": {"Rb": 0.89, "Ni": 1.17, "Rh": 1.03, "Cl": -0.52}, "mean_basin_volumes_Å3": {"Rb": 28.3, "Ni": 10.1, "Rh": 13.1, "Cl": 27.9}}, "ground_state": {"method": "r²SCAN+U+rVV10", "program": "our DFT code", "energy_above_hull_meV_per_atom": 37, "magnetic_order": "ferromagnetic", "kind_of_order_is_decided_in_this_method": false}, "notes_on_the_results": {"notes": ["The basins leave out 9% of the cell, where the density is under 0.001 electrons per bohr³.", "The remaining notes are on the crystal's structure and ground state.", "The magnetic order is undecided, since the lowest states are too close to rank with confidence."]}, "run_times": {"this_property": ["Our DFT code, r²SCAN+U+rVV10 single point with Bader charges (9 atoms, 192 k-points, spin-polarised): 71 s on 4 vCPUs (Intel Xeon)."]}}